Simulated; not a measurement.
{"step": "MoO2Br2* → MoOBr2* + O*", "covered_by": "CO*, 12 in the cell, or 10.7 a nm²", "face": "Mo(110)", "about": "Part of a network of reactions for the thermal atomic layer deposition of Mo on itself. The slab was cut from the crystal at rev-vdW-DF2's lattice (a = 3.149 Å), and is 6.7 Å thick, with its lowest 50% of atoms held. In rev-vdW-DF2's tests of this slab with Cl, CO and an adatom, a finer k-mesh than the energies' moved an energy of adsorption by up to 0.03 eV (1.5%), a wider cell (where the site was the same) by 0.02 eV (0.8%), and more held layers by 0.02 eV (0.9%), where the percentages are of those energies' mean size. ", "method": "Plane-wave PAW DFT in our DFT code. rev-vdW-DF2 made the structures and vibrations, from starts that learned potentials proposed, and r²SCAN+rVV10, optB88-vdW and RPBE are single points on those structures. optB88-vdW is close kin to rev-vdW-DF2, so their agreement shows little. RPBE has no dispersion, so it binds large fragments too weakly, to the slab and to each other. A star marks what is adsorbed. Energies are electronic, with no zero-point energy unless they say so. PET-MAD ran with D3 dispersion. The slab is Mo64, with its lowest 32 atoms held, in a cell of 1.12 nm² by 25 Å, with a dipole correction. Its k-mesh is 2×2 shifted for structures and 3×3 for energies, which are extrapolated from a Gaussian smearing of 0.2 eV. Each energy had a search for lower electronic states. rev-vdW-DF2's also tested for a magnet, and the other methods have spin only where it found one. In a bond or a structure the slab's atoms are marked (s) and the layer's (l), and z is from the slab's highest atom under the layer alone. Atoms count as bonded within 1.22 times the sum of their covalent radii plus 0.1 Å, and hollows of different stacking aren't told apart. Wavenumbers are with the slab held still, so by the reduced mass the stretch of a bond to one of its atoms is too low, by up to about half where that atom is much the lighter. The layer is held still too, so the stretch of a heavy atom's bond to one of its light atoms can be several times too low. The layer's copies are spectators, and whatever the equation names is added to them. Every structure has that same count, which stay whole on the slab but are arranged anew, and its energy is taken against the layer alone, as its own search arranged it, which needn't be the lowest way. What is added can squeeze the spectators into the rest of a small cell, which can cost more than on a wide face at this coverage. Only a metal atom that is added, bare or in a complex, may bond to spectators, and not if one of its ligands is their like. Any other bond to one counts as another species, and so as another step. Whether such a layer would form, or last at a process's temperature, isn't tested here. Each reactant and product is at its lowest found, in a cell of its own with the whole layer. But MoO2Br2* was sought by landing the free molecule, so a lower form may lie behind a barrier. A path may pass through such a form, and the values still count from the given one.", "the_layer_alone_in_rev-vdW-DF2": {"copies_by_their_bonds": {"C to 1 Mo": 8, "C to 3 Mo": 4}}, "search": "The learned potential PET-MAD began 18 scans and 40 guesses with the bonds half made, tried tops in 112 further arrangements of the spectators, and refined the lowest. DFT tried 2 of its lowest paths, and a lower one may exist. Moves between sites, of the spectators too, are taken to be faster than the step.", "known_errors": ["Against 15 barriers of small molecules on Ru, Rh, Ir and NiAl, derived from measurements (three are those of functionals that match molecular beams, one of them RPBE), the mean absolute error was 0.41 eV (46% of the mean size) in rev-vdW-DF2, 0.50 (55%) in r²SCAN+rVV10, 0.35 (39%) in optB88-vdW and 0.16 (18%) in RPBE. On average rev-vdW-DF2 put the 7 from the gas 0.56 eV (77%) too low, the 5 splittings on the surface 0.29 eV (31%) too low and the 3 recombinations 0.28 eV (22%) too high. In rev-vdW-DF2, 29 differences between them of over 0.2 eV (0.87 on average) were 58% off, and 86% had the right sign. So rev-vdW-DF2 missed our pass mark (0.2 eV and 25%, with differences under 50% off and 85% right in sign). RPBE met it. Trends between faces are barely tested. No measured case had a halogen, a precursor or a large ligand, or was on Mo or a silicide.", "In all 26 whole reactions that were checked against tabulated enthalpies (of metal halides, carbonyls and RuO₄), all four methods put the way from the gaseous precursor to the film too far uphill, by a mean 1.6 to 1.9 eV a molecule (47% to 57% of the mean size). Their spread doesn't show this error, and how it's shared among the steps is unknown.", "That check is of clean faces. Among spectators only two values were checked, water's binding among O on Ru and CO's barrier to burning among O on Rh (with 0.44 of a layer, against the measured 0.5), and the mean absolute error was 0.18 eV (20% of the mean size) in rev-vdW-DF2, 0.33 (37%) in r²SCAN+rVV10, 0.18 (21%) in optB88-vdW and 0.27 (30%) in RPBE. These are too few for a pass.", "A lower arrangement may exist. A fragment that is no step's reactant has seldom had such a start.", "Of 161 random states and tops on covered faces, a search twice as long from another seed found one lower by over 0.1 eV for 29 (18%), by 1.12 eV at most, and only a higher one for 25. It found one for 1 of the 2 that had none.", "In 14 random cases with no spin in the narrower cells, VASP's r²SCAN+rVV10 gave the saddles' heights over their two ends within 0.008 eV of this program's on average (1.0% of their mean size), and 0.04 eV at worst."], "outcome": "The top is a saddle that was converged on DFT's forces, with a negative curvature along its mode. DFT relaxations from its two sides gave the structures before and after it. Those could stop at 0.05 eV/Å, so either may be a shelf and no true minimum.", "top_above_the_reactants_eV": {"covered": {"rev-vdW-DF2": 0.43, "r²SCAN+rVV10": 0.71, "optB88-vdW": 0.56, "RPBE": 0.63, "range": "0.28 eV, 48% of their mean size (0.28 eV without RPBE)"}, "clean": {"rev-vdW-DF2": 0.36, "r²SCAN+rVV10": 0.34, "optB88-vdW": 0.34, "RPBE": 0.33}}, "top_above_the_free_molecule_eV": {"covered": {"rev-vdW-DF2": -0.89, "r²SCAN+rVV10": -1.55, "optB88-vdW": -0.55, "RPBE": 2.68, "range": "4.23 eV, 298% of their mean size (1.00 eV without RPBE)", "signs": "differ, but only by RPBE's"}, "clean": {"rev-vdW-DF2": -5.08, "r²SCAN+rVV10": -5.71, "optB88-vdW": -5.03, "RPBE": -2.97}}, "rise_of_the_top_from_the_clean_face_eV": {"rev-vdW-DF2": 4.19, "r²SCAN+rVV10": 4.15, "optB88-vdW": 4.48, "RPBE": 5.65, "range": "1.50 eV, 32% of their mean size (0.33 eV without RPBE)", "signs": "agree"}, "rates": {"about": "By transition-state theory, at kT/h over the highest in free energy of the top and the two sides, with no tunnelling, diffusion or count of equivalent paths. Where two fragments meet, a constant is per site, and is to be multiplied by both coverages. The adsorbate's atoms vibrate harmonically on a rigid slab, with imaginary modes and those under 50 cm⁻¹ raised to that, which understates the entropy of what is loosely bound. They leave out the layer's own vibrations and the entropy of its arrangements. The products apart have no energy here, so no rise to them is counted.", "°C": [200, 300, 400], "forward": {"rev-vdW-DF2_zero_point_change_to_the_top_eV": 0.01, "rev-vdW-DF2_prefactor_over_the_top_at_300_°C_per_s": "8.7e+11", "log10_rate_constant_per_s": {"rev-vdW-DF2": [7.3, 8.1, 8.7], "r²SCAN+rVV10": [4.3, 5.6, 6.6], "optB88-vdW": [5.9, 7.0, 7.7], "RPBE": [5.2, 6.4, 7.2], "range": [3.0, 2.5, 2.1], "range_without_RPBE": [3.0, 2.5, 2.1]}}, "from_the_gas": {"about": "Of an ideal gas that is trapped at every collision, and then either leaves or takes this step, on 15 sites a nm². It assumes a free way to where the path begins, which may be a ready hole in the layer, so the real chance may be orders of magnitude lower.", "collisions_per_site_and_s_at_10_Pa": [4800.0, 4300.0, 4000.0], "log10_chance_per_collision_if_the_way_in_is_free": {"rev-vdW-DF2": [0.0, -0.2, -0.8], "r²SCAN+rVV10": [0.0, 0.0, 0.0], "optB88-vdW": [-1.9, -2.7, -3.3], "RPBE": [-36.3, -31.1, -27.5], "range": [36.3, 31.1, 27.5], "range_without_RPBE": [1.9, 2.7, 3.3]}}}, "in_rev-vdW-DF2": {"apart": {"MoO2Br2*": "Mo to 1 Mo; Br to 2 Mo; O to 3 Mo (×2); Mo to a spectator's O; Mo to a spectator's C", "O*": "O to 3 Mo"}, "along_the_path": {"before": {"eV_against_the_top_on_the_structures_mesh": -0.36, "parting_Mo1–O5_Å": 2.0, "bonded": "Mo to 3 Mo; Br to 2 Mo; O to 2 Mo; O to 3 Mo; Mo to a spectator's O; Mo to a spectator's C"}, "top": {"eV_against_the_top_on_the_structures_mesh": 0.0, "parting_Mo1–O5_Å": 2.69, "bonded": "Mo to 3 Mo; Br to 3 Mo; O to 2 Mo; O to 3 Mo; Mo to a spectator's O; Mo to a spectator's C"}, "after": {"eV_against_the_top_on_the_structures_mesh": -0.63, "parting_Mo1–O5_Å": 3.25, "bonded": "Mo to 3 Mo; Br to 3 Mo; O to 2 Mo; O to 3 Mo; Mo to a spectator's C (×2); Mo to a spectator's O (×2)"}}, "at_the_top": {"bonds_to_the_slab_Å": {"Mo1–Mo(s)": [2.55, 3.13, 3.24], "Br3–Mo(s)": [2.68, 2.68, 2.81], "O4–Mo(s)": [2.11, 2.17], "O5–Mo(s)": [1.98, 2.06, 2.07]}, "own_bonds_Å": {"Mo1–Br2": 2.44, "Mo1–Br3": 2.89, "Mo1–O4": 1.85}, "bader_charge_e": -1.09, "bader_charges_e": {"Mo1": 1.63, "Br2": -0.33, "Br3": -0.36, "O4": -1.0, "O5": -1.03}, "work_function_eV": {"the_layer_alone": 6.63, "with_it": 6.48}, "wavenumbers_cm-1": "34 63 89 114 141 158 168 220 286 351 370 424 455 543 648", "to_the_nearest_spectators_Å": ["Mo1–O(l) 1.98", "Mo1–C(l) 2.16", "O5–C(l) 2.50", "O4–C(l) 2.61"], "structure_Å": "Mo1 0.00 0.00 2.30; Br2 0.95 0.52 4.48; Br3 2.70 -1.02 2.12; O4 -0.22 -1.74 1.71; O5 1.87 1.57 1.17; Mo(s) -1.45 -1.75 -0.01; Mo(s) 1.19 -1.85 0.07; Mo(s) 0.41 0.84 -0.08; Mo(s) 3.96 -1.86 -0.09; Mo(s) 3.11 0.68 -0.08; Mo(s) 2.09 3.30 0.06; O(l) -1.42 1.35 2.59; C(l) -1.05 1.64 1.35; C(l) 1.38 3.93 1.85; C(l) 1.21 -3.93 1.78"}}, "notes": ["Past the top further bonds part, to give MoOBr* + Br* + O*, so the path doesn't end at the equation's products.", "In RPBE the reactant lies above the free molecule at this structure, so barriers and rates from that state mean little there."], "doubts": ["The barrier to getting through the layer from the gas has no estimate here, and may be what limits this step.", "Some of these results are doubtful; see the notes after them."], "notes_on_the_results": {"doubts": ["On PET-MAD 10 of 56 starts of MoO2Br2* broke up, so it may split where it reaches the slab, as most of those starts put it in a ready hole in the layer. Its state is only the lowest that stayed whole.", "On PET-MAD 97 of 112 starts of MoO2Br2* on the clean face broke up, so it may split as it lands. Its state is only the lowest that stayed whole.", "On a rigid slab the saddle has no imaginary mode, so its lowest one is left out of the rates."]}, "run_times": ["a search for a fragment's layers with the learned potential PET-MAD (104 atoms): 2,762 s on 16 vCPUs (AMD EPYC).", "anneals by molecular dynamics, and relaxations with a learned potential, and not DFT (88 atoms): 91 s on one shared H100.", "relaxations with a learned potential, and not DFT (88 atoms): 1 s on one shared H100.", "rev-vdW-DF2 relaxation of a slab in our DFT code, 4 runs (88 atoms): 81 to 189 s each on 16 vCPUs (AMD EPYC).", "rev-vdW-DF2 single point on a slab in our DFT code, with a search for lower electronic states, 4 runs (88 to 93 atoms): 43 to 970 s each on 16 vCPUs (AMD EPYC, Intel Xeon).", "a search for a fragment's poses with the learned potential PET-MAD (69 atoms): 492 s on 16 vCPUs (AMD EPYC).", "a search for a step's saddles with the learned potential PET-MAD, 2 runs (69 to 93 atoms): 865 to 1,806 s each on 16 vCPUs (AMD EPYC).", "a search for a fragment's poses among spectators with the learned potential PET-MAD (93 atoms): 1,093 s on 16 vCPUs (Intel Xeon).", "rev-vdW-DF2 search for a saddle and its ends in our DFT code, with the learned potential PET-MAD choosing the steps (93 atoms): 1,101 s on 16 vCPUs (AMD EPYC).", "r²SCAN+rVV10 single point on a slab in our DFT code, with a search for lower electronic states, 2 runs (88 to 93 atoms): 214 to 473 s each on 16 vCPUs (AMD EPYC, Intel Xeon).", "optB88-vdW single point on a slab in our DFT code, with a search for lower electronic states, 2 runs (88 to 93 atoms): 65 to 72 s each on 16 vCPUs (AMD EPYC, Intel Xeon).", "RPBE single point on a slab in our DFT code, with a search for lower electronic states, 2 runs (88 to 93 atoms): 53 to 115 s each on 16 vCPUs (AMD EPYC, Intel Xeon).", "rev-vdW-DF2 force constants of an adsorbate by finite differences in our DFT code (93 atoms): 545 s on 16 vCPUs (AMD EPYC)."]}